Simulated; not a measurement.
{"formula": "GeN2", "space_group": "Pa-3", "property": "point defect", "of": {"defect": "P on N's site"}, "method": {"name": "r²SCAN supercell at one k-point, searched from several starting structures in PBEsol, corrected for its size, and set against HSE06's band edges", "program": "VASP 6.6.1, with our DFT code for the band edges and the permittivity, and pydefect 0.10.1 for the correction"}, "notes": ["An electron that might trap itself beside it wasn't sought. Only the nearest neighbours are listed, so longer bonds may be left out.", "The remaining notes are on the crystal's structure and ground state.", "The gap in r²SCAN is typically 20 to 30% too narrow, by our tests."], "caution": "Some of these results are doubtful; see the notes after them.", "structure": {"cell": {"a": 4.678}, "sites": [["Ge", "4a", 0, 0, 0], ["N", "8c", 0.4103, 0.4103, 0.4103]], "relaxed_in": "r²SCAN", "starting_structure": "a calculated one from the Open Quantum Materials Database"}, "values": {"stable_charges": null, "transition_levels": null, "formation_energy_with_fermi_level_at_valence_band_top_eV": null, "formation_energy_with_fermi_level_in_mid_gap_eV": null}, "ground_state": {"method": "r²SCAN", "program": "our DFT code", "energy_above_hull_meV_per_atom": 325, "magnetic_order": "none"}, "notes_on_the_results": {"notes": ["Charges from +2 to −2 were calculated, in a supercell of 108 atoms whose images lie 10.5 Å apart. There, at one mean-value k-point, away from Γ, VASP relaxed 14 defect structures with PBEsol, and then, with r²SCAN, the best at each charge that the defect held. A relaxation stops, often at its first step in the second functional, once it is predicted to gain under 4 meV more in the first or 8 meV in the second, and that gain is counted. One that runs out of steps may have up to 50 meV left. The size correction (after Kumagai and Oba) uses a static permittivity of 14.8.", "The band edges are HSE06's, by our DFT code, 3.9 eV apart. Aligned by the mean electrostatic potential, HSE06's valence-band top lies 0.52 eV below r²SCAN's, and its conduction-band bottom 0.35 eV above r²SCAN's, whose gap is 2.99 eV with the supercell's settings. Unless it is said below, a deep level stays put while those edges move, so its depth changes by that edge's shift.", "The defect's levels aren't settled, since the search for a trapped hole found only one that is spread over many atoms, whose depth this method can't give.", "What follows is what came out all the same, and none of it is settled. The states that are counted give no level in the gap.", "At a charge of 0, it has 1 N at 1.63 Å, where N had 1 N at 1.45 Å.", "Formation energy, not settled: 3.90 eV with the Fermi level in mid-gap (3.90 eV at the valence-band top and 3.90 eV at the conduction-band bottom), with chemical potentials, counted from the elements at 0 K, of −1.12 eV for P and 0.00 eV for N, in equilibrium with solid P₃N₅ from the Materials Project. By these energies the crystal can't form from N₂ at 1000 K and 1 bar (−1.03 eV for N), so, of the growths that its competing phases allow, the one that needs the least of that gas is taken, whether or not it is the best. These energies put the crystal 322 meV per atom above its competing phases of other formulas, so it is taken as level with them, which narrows the chemical potentials' range or fixes them."], "on_the_method": {"known_error": "This sort of defect wasn't checked systematically, but donors' levels deeper than 0.1 eV were 0.4 eV from measured ones on average, and anion vacancies' 0.6 eV; formation energies were 0.5 eV off for Schottky and Frenkel pairs, nearly all in halides, and a like calculation of neutral oxygen vacancies was 0.8 eV off."}}, "run_times": {"this_property": ["Our DFT code, r²SCAN single point (12 atoms, 5×5×5 k-mesh): 8 s on 4 vCPUs (Intel Xeon).", "Our DFT code, HSE06 single point with band energies, 2 runs (12 atoms, 5×5×5 k-mesh): 10 s (bands at 1 k-point) and 20 s (bands at 2 k-points) on 16 vCPUs (Intel Xeon).", "Our DFT code, r²SCAN single point with band energies (12 atoms, 250 k-points, bands at 4 k-points): 6 s on 4 vCPUs (Intel Xeon 6975P-C).", "Our DFT code, r²SCAN DFPT Γ-point phonons, permittivity and Born charges with their ground state (12 atoms, 5×5×5 k-mesh, further k-points of its own for the field's response): 16 s on 16 vCPUs (AMD EPYC).", "pydefect, finite-size charge corrections, 13 runs: 2 to 3 s each on 4 vCPUs, summing to 30 s.", "Its runs, timed or not, include those on the perfect crystal, and any on an element, but not those behind its hull of competing phases."]}}